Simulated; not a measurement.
{"what": "The passage of one Sc atom through monolayer 1T-HfSe₂ with two Se vacancies, one in each face and as close as they can be.", "series": ["Metals through monolayer 1T-HfSe₂ with two Se vacancies, one in each face and as close as they can be (the metal changes)", "Sc through openings in monolayer 1T-HfSe₂ (the opening changes)", "Sc through sheets with two chalcogen vacancies, one in each face and as close as they can be (the sheet changes)"], "method": "Plane-wave PAW DFT in our DFT code, with a smooth cutoff about 450 eV, Gaussian smearing of 0.01 eV, a dipole correction and a search for lower electronic states at each minimum and top. Structures, and every value that names no other method, are from r²SCAN+rVV10 on Γ alone, at its own lattice constant. The values of HSE06+rVV10, rev-vdW-DF2, RPBE are single points at those structures, and not their own minima or saddles. HSE06's rVV10 has our DFT code's own fitted damping. RPBE has no dispersion. Each value under energies includes the change that r²SCAN+rVV10 gave on a Γ-centred 3×3 k-mesh. The periodic cell is neutral, with one guest, and the sheet free-standing, with no substrate, metal film or field. Energies are static, with no zero-point or thermal terms, and with collinear spin and no spin–orbit coupling.", "search": "The learned potential PET-MAD-S 1.6 proposed the structures: it dropped the atom on up to ten spots of each face (or of one, where they're alike) and put it at 16 random places in the sheet, all within 3.5 Å of the defect's middle, and relaxed 14 ways through, of which 3 had their minima relaxed in DFT. The minima and tops given here were then relaxed in r²SCAN+rVV10, with every atom free and the cell fixed, the tops by a climbing elastic band. The atom was also dropped into the widest channel in r²SCAN+rVV10 itself. The path is the lowest over all those hops, which may be joined through copies by symmetry. Hops that looked far lower than the highest weren't climbed. No path was tried on which the atom stays behind in place of one of the sheet's, so a lower route may exist. The landings and the path were chosen on the coarser k-mesh. In choosing the deepest minimum, one more within 0.15 eV of the lowest was also compared on the finer one.", "lab_check": "The barriers are unchecked, as we found no measured one for a metal's passage through a known opening. Against related measurements, mostly on supported sheets or bulk crystals, r²SCAN+rVV10 missed two of our marks. Taking a top under the free atom's energy plus 0.3 eV as passable, it gave 4 of 5 reported outcomes (3 of them inferred with DFT's help), but not the only one that was blocked, Au at bilayer silica. For K on graphene it gave a binding 46% (0.46 eV) stronger, and a height just over 7% lower, than those on graphite, against marks of 25% and 7%. It met our marks on 6 bond lengths in graphene's holes (1.2% off on average; 4 are EXAFS fits of N-doped carbon powders) and on adatoms' sites and magnetism (5 of 6 right, but not Co's site).", "known_errors": "The search can miss a lower path or minimum. A second one, with other random starts and twice the effort, moved 5 of 58 random cases' barriers by over 0.1 eV: one down by 0.4 eV (53%), and four up by 8 to 14%. Another learned potential led DFT to a barrier over 0.1 eV lower in 2 of 27 (by 4 to 5%), and to such a deeper minimum in 1 of 28 (by 7% of its binding). Cells about twice as large moved 10 barriers by 0.05 eV on average (1.5% of their mean, but 45% of the smallest), and their binding energies by up to 7%, though the cases that depend most on the k-mesh weren't among them. In 4 cases VASP, on the same structures, differed by up to 0.02 eV in the barrier (at most 8%) and up to 0.13 eV in the binding energy (29% of that one).", "definitions": "A minimum counts if the guest has pulled none of the sheet's atoms from its place and lies within 4.3 Å of the defect's axis, or else only where no other was found. A landing is the lowest such one that an atom dropped from that side relaxed into, which can lie within the sheet, or at which the proposed paths stopped at over 2.1 Å from the middle on that side, if the way from there has the same top. A barrier is the path's top over that landing, so it leaves out the energy to get away again afterwards. The binding energy is the free atom's and the empty sheet's, less that of the deepest minimum that counts, which needn't lie on the path. A height is over the sheet's middle plane, as that lies about the atom. The solid metal is hcp Sc.", "doubts": ["Some of these results are doubtful; see the notes after them."], "empty_sheet": {"cell": "Hf16Se30", "unstrained_lattice_constant_A": 3.755, "faces_are_alike": true, "widest_straight_channel_radius_to_the_nuclei_A": 2.28, "cell_moment_muB": {"r²SCAN+rVV10": 2.0, "HSE06+rVV10": 2.0, "rev-vdW-DF2": 2.0, "RPBE": 2.0}, "about_the_moments": "On the finer k-mesh r²SCAN+rVV10 gives the cell 1.78 μB, so these moments, and the splitting of any levels, come partly from the coarser one.", "highest_filled_and_lowest_empty_level_from_the_upper_vacuum_eV": {"r²SCAN+rVV10": [-4.89, -4.8], "HSE06+rVV10": [-4.94, -4.68]}, "about": "This is the lowest form that was found from starts near the plain cut. One whose atoms have hopped to other sites could be lower.", "largest_move_as_the_opening_relaxed_A": 0.4}, "free_atom_moment_muB": {"r²SCAN+rVV10": 1.0, "HSE06+rVV10": 1.0, "rev-vdW-DF2": 1.0, "RPBE": 1.0}, "energies": {"barrier_from_above_eV": {"r²SCAN+rVV10": 1.4, "HSE06+rVV10": 1.4, "rev-vdW-DF2": 1.07, "RPBE": 1.34}, "binding_energy_eV": {"r²SCAN+rVV10": 4.18, "HSE06+rVV10": 3.93, "rev-vdW-DF2": 4.09, "RPBE": 3.59}, "top_over_the_free_atom_eV": {"r²SCAN+rVV10": -2.78, "HSE06+rVV10": -2.53, "rev-vdW-DF2": -3.02, "RPBE": -2.26}, "deepest_minimum_over_the_solid_metal_eV": {"r²SCAN+rVV10": 0.02}, "top_over_the_solid_metal_eV": {"r²SCAN+rVV10": 1.41}, "deepest_minimum_over_an_adatom_on_the_perfect_sheet_eV": {"r²SCAN+rVV10": -0.23, "HSE06+rVV10": -0.37, "rev-vdW-DF2": 0.06, "RPBE": 0.0}, "top_over_an_adatom_on_the_perfect_sheet_eV": {"r²SCAN+rVV10": 1.16, "HSE06+rVV10": 1.03, "rev-vdW-DF2": 1.13, "RPBE": 1.33}}, "agreement": {"barrier_from_above": "The 4 functionals span 0.33 eV (24% of r²SCAN+rVV10's value), and agree on the sign.", "binding_energy": "The 4 functionals span 0.59 eV (14% of r²SCAN+rVV10's value), and agree on the sign.", "top_over_the_free_atom": "The 4 functionals span 0.76 eV (27% of r²SCAN+rVV10's value), and agree on the sign."}, "rates": {"about": "log₁₀ of the passages a second of an atom at the upper landing, by Arrhenius's law with an assumed, and not calculated, attempt frequency of 10¹³ per second. It leaves out getting away on the far side, and the atom's leaving by easier ways.", "at_100_C": {"r²SCAN+rVV10": -5.9, "HSE06+rVV10": -5.9, "rev-vdW-DF2": -1.5, "RPBE": -5.1, "spread_in_decades": 4.5}, "at_400_C": {"r²SCAN+rVV10": 2.5, "HSE06+rVV10": 2.5, "rev-vdW-DF2": 5.0, "RPBE": 3.0, "spread_in_decades": 2.5}}, "landing_from_above": {"height_A": 2.11, "nearest_neighbours_A": {"Se": [2.58, 2.58], "Hf": [3.04, 3.04, 3.54]}, "guest_hirshfeld_moment_muB": 0.56, "guest_bader_charge_e": 1.06, "largest_move_of_a_sheet_atom_A": 0.23, "cell_moment_muB": {"r²SCAN+rVV10": 1.0, "HSE06+rVV10": 1.0, "rev-vdW-DF2": 1.0, "RPBE": 1.0}, "about_the_moments": "On the finer k-mesh r²SCAN+rVV10 gives the cell 2.79 μB, so these moments, and the splitting of any levels, come partly from the coarser one.", "highest_filled_and_lowest_empty_level_from_the_upper_vacuum_eV": {"r²SCAN+rVV10": [-4.44, -4.34], "HSE06+rVV10": [-4.49, -4.23]}}, "top_of_the_path": {"height_A": 0.61, "nearest_neighbours_A": {"Se": [2.68, 2.69, 2.78], "Hf": [2.94, 3.04, 3.53]}, "guest_hirshfeld_moment_muB": 0.39, "guest_bader_charge_e": 1.23, "sheet_bonds_made": ["Hf–Se from 4.34 to 3.05 Å"], "largest_move_of_a_sheet_atom_A": 1.19, "cell_moment_muB": {"r²SCAN+rVV10": 1.0, "HSE06+rVV10": 1.0, "rev-vdW-DF2": 1.0, "RPBE": 1.0}, "about_the_moments": "On the finer k-mesh r²SCAN+rVV10 gives the cell 1.44 μB, so these moments, and the splitting of any levels, come partly from the coarser one.", "highest_filled_and_lowest_empty_level_from_the_upper_vacuum_eV": {"r²SCAN+rVV10": [-4.95, -4.75], "HSE06+rVV10": [-5.02, -4.65]}, "energy_of_bending_the_sheet_alone_eV": 1.08}, "path": {"about": "From above to below, in r²SCAN+rVV10, without the finer mesh. Energies count from the landing from above, and the images' include the smearing's entropy.", "steps": [{"minimum_eV": 0.0, "height_A": 2.11, "nearest_neighbours_A": {"Se": [2.58, 2.58], "Hf": [3.04, 3.04, 3.54]}}, {"hop": "a copy of another by symmetry", "top_eV": 1.13, "images_height_A": [2.09, 2.24, 1.48, 1.18, 0.61, 0.08, 0.1], "images_eV": [0.01, 0.38, 0.5, 1.0, 1.13, 0.97, 0.9], "images_cell_moment_muB": [1.0, 1.0, 1.0, 1.0, 1.0, 1.0, 1.0]}, {"minimum_eV": 0.9, "height_A": 0.1, "nearest_neighbours_A": {"Se": [2.68, 2.7, 2.77, 2.83], "Hf": [3.21, 3.22, 3.37]}}, {"hop": "a copy of another by symmetry", "top_eV": 1.13, "images_height_A": [0.1, 0.03, -0.61, -1.17, -1.46, -2.26, -2.11], "images_eV": [0.9, 1.0, 1.13, 0.99, 0.41, 0.31, 0.0], "images_cell_moment_muB": [1.0, 1.0, 1.0, 1.0, 1.0, 1.0, 1.0]}, {"minimum_eV": 0.0, "height_A": -2.11, "nearest_neighbours_A": {"Se": [2.58, 2.58], "Hf": [3.04, 3.04, 3.54]}}], "crosses_this_far_from_the_axis_A": 0.1, "higher_paths_tops_eV": [1.17]}, "structures": {"about": "Cartesian positions in Å, from r²SCAN+rVV10, of the guest and of 24 of the sheet's atoms about its way.", "cell": [[15.019, 0.0, 0.0], [-7.51, 13.007, 0.0], [0.0, 0.0, 17.0]], "empty": ["Hf -1.10 1.91 0.00", "Hf -2.87 4.96 0.00", "Se -0.92 3.84 1.60", "Se -2.86 2.72 -1.60", "Hf 2.87 -4.96 0.00", "Hf 1.10 -1.91 0.00", "Se 2.86 -2.72 1.60", "Se 0.92 -3.84 -1.60", "Hf 3.10 1.79 -0.24", "Se 4.64 0.57 1.47", "Se 2.68 -0.51 -1.49", "Hf 0.95 4.90 -0.06", "Se 2.81 3.73 1.47", "Se 0.90 2.58 -1.49", "Hf 4.72 -1.63 -0.06", "Se 4.85 2.80 -1.69", "Se -4.85 -2.80 1.69", "Hf -4.72 1.63 0.06", "Se -2.68 0.51 1.49", "Se -4.64 -0.57 -1.47", "Hf -0.95 -4.90 0.06", "Hf -3.10 -1.79 0.24", "Se -0.90 -2.58 1.49", "Se -2.81 -3.73 -1.48"], "landing_from_above": ["Sc -0.37 -0.21 2.09", "Hf -0.98 1.77 -0.14", "Hf -2.86 4.90 0.00", "Se -0.88 3.72 1.52", "Se -2.89 2.69 -1.57", "Hf 2.82 -4.93 0.01", "Hf 1.04 -1.73 -0.13", "Se 2.78 -2.62 1.52", "Se 0.89 -3.85 -1.57", "Hf 2.98 1.72 -0.22", "Se 4.58 0.54 1.48", "Se 2.75 -0.53 -1.63", "Hf 0.94 4.92 -0.08", "Se 2.76 3.70 1.48", "Se 0.92 2.65 -1.63", "Hf 4.74 -1.65 -0.07", "Se 4.80 2.77 -1.62", "Se -4.76 -2.75 1.67", "Hf -4.74 1.65 0.06", "Se -2.77 0.60 1.63", "Se -4.60 -0.55 -1.48", "Hf -0.94 -4.93 0.07", "Hf -2.96 -1.71 0.21", "Se -0.87 -2.70 1.63", "Se -2.77 -3.71 -1.48"], "top_of_the_path": ["Sc -0.05 -0.17 0.70", "Hf -1.35 2.23 -0.40", "Hf -2.91 5.05 -0.16", "Se -0.96 3.87 1.47", "Se -3.17 2.91 -1.96", "Hf 3.09 -5.12 -0.01", "Hf 1.39 -2.85 0.67", "Se 3.39 -3.12 2.17", "Se 1.05 -3.92 -1.60", "Hf 3.12 1.79 0.04", "Se 4.74 0.61 1.71", "Se 2.27 -0.70 -0.54", "Hf 0.93 4.93 -0.09", "Se 2.80 3.82 1.54", "Se 0.98 2.43 -1.41", "Hf 4.71 -1.73 0.39", "Se 4.76 2.71 -1.58", "Se -4.77 -2.75 1.55", "Hf -4.76 1.75 -0.14", "Se -2.66 0.64 1.22", "Se -4.77 -0.49 -1.63", "Hf -1.02 -4.90 -0.24", "Hf -3.15 -1.69 -0.01", "Se -1.06 -2.56 1.40", "Se -2.83 -3.66 -1.70"]}, "notes_on_the_results": {"doubts": ["The finer k-mesh moved r²SCAN+rVV10's barrier from 1.13 to 1.40 eV, so it probably depends on the cell's size too. On that mesh the guest leaves a band partly filled, which at this coverage costs an energy that a lone atom wouldn't pay."]}, "run_times": ["relaxation with r²SCAN+rVV10 in our DFT code (3 atoms): 8 s on 8 vCPUs (AMD EPYC).", "starting structures, relaxed by the learned potential PET-MAD-S 1.6 (46 atoms): 51 s on 4 vCPUs (AMD EPYC).", "r²SCAN+rVV10 relaxations in our DFT code, with searches for lower electronic states, 25 runs (46 to 47 atoms): 120 to 891 s each on 16 vCPUs (AMD EPYC, AMD EPYC 9755, Intel Xeon).", "a search for resting places and paths, by the learned potential PET-MAD-S 1.6 (47 atoms): 321 s on 8 vCPUs (AMD EPYC).", "r²SCAN+rVV10 climbing elastic band in our DFT code, with a search for lower electronic states at its top, 5 runs (47 atoms): 1,634 to 2,851 s each on 16 vCPUs (AMD EPYC, Intel Xeon).", "single points in our DFT code, with searches for lower electronic states, by r²SCAN+rVV10, rev-vdW-DF2, RPBE, 5 runs (1 to 47 atoms): 42 to 3,162 s each on 16 vCPUs (AMD EPYC, AMD EPYC 9755, Intel Xeon).", "HSE06+rVV10 single point in our DFT code, started from r²SCAN+rVV10's, with searches for lower electronic states, 2 runs (47 atoms): 42 to 44 s each on one H100.", "single points in our DFT code, with searches for lower electronic states, by r²SCAN+rVV10 (46 atoms): 244 s on 16 vCPUs (AMD EPYC).", "HSE06+rVV10 single point in our DFT code, started from r²SCAN+rVV10's, with searches for lower electronic states, 2 runs (1 to 46 atoms): 17 to 49 s each on one H200.", "r²SCAN+rVV10 relaxation of the solid metal in our DFT code (2 atoms): 19 s on 8 vCPUs (AMD EPYC)."]}